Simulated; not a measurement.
{"formula": "Ca2YAl9", "space_group": "R-3m", "property": "Bader charges", "method": {"name": "r²SCAN, with Bader's analysis of the density", "program": "our DFT code", "known_error": "In our tests on over 100 crystals, our DFT code's and VASP's mean charges of an element differed by 0.01 e in the median, and by about 0.3 e at most, in perchlorates, where our DFT code's match a calculation with all the electrons."}, "notes": ["Sites are numbered by element in the order of the structure's list, and are given only where an element's atoms differ by 0.05 e or more.", "A Bader charge is not an oxidation state: in a salt it's usually smaller, and in an alloy it also counts how the atoms share the space.", "Our own script averages the atoms' charges, and gives any maximum of the density on a bond between two like atoms of a non-metal or metalloid to those atoms.", "Electrons between the atoms, as in an electride, count as an atom's unless the density has a maximum there."], "values": {"mean_charges_e": {"Ca": 1.25, "Y": 1.52, "Al": -0.45}, "charges_of_unlike_sites_e": {"Al1": -0.52, "Al2": -0.63, "Al3": -0.37}, "mean_basin_volumes_Å3": {"Ca": 14.4, "Y": 18.0, "Al": 21.3}}, "structure": {"cell": {"a": 5.571, "c": 26.643}, "sites": [["Ca", "6c", 0, 0, 0.1423], ["Y", "3a", 0, 0, 0], ["Al", "3b", 0, 0, 0.5], ["Al", "6c", 0, 0, 0.3349], ["Al", "18h", 0.1645, 0.8355, 0.2519]], "relaxed_in": "r²SCAN", "starting_structure": "a calculated one from the Alexandria database"}, "ground_state": {"method": "r²SCAN", "program": "our DFT code", "energy_above_hull_meV_per_atom": 33, "magnetic_order": "none"}, "run_times": {"this_property": ["Our DFT code, r²SCAN single point with Bader charges (12 atoms, 392 k-points): 30 s on 4 vCPUs (AMD EPYC)."]}}